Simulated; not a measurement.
{"material": "V₂Ga₅ on AlGaN₂(0001)", "family": "contacts to nitride semiconductors", "design": {"semiconductor": "AlGaN2", "face": "(0001)", "contact": "V2Ga5"}, "name": "V₂Ga₅ on AlGaN₂(0001)", "semiconductor": "AlGaN2", "semiconductor_face": "(0001)", "contact": "V2Ga5", "contact_structure": "relaxed from COD 9008112", "contact_space_group": "P4/mbm", "spin": "none, so any magnetic order is left out", "terminating_element": null, "segregated_element": null, "method": "Periodic cells of alternating semiconductor and contact, each with two interfaces and its own orientation of the contact, which takes the strain. The learned potential PET-MAD chose each cell's endings and arrangement. Our DFT code then relaxed all but the semiconductor's middle in r²SCAN (PAW, 480 eV). A barrier joins r²SCAN's Fermi level to the bulk's HSE06 band edges through the electrostatic potential in that middle, with spin–orbit coupling in the valence edge. It is the named face's, and the interface energy is the mean of that face's and the opposite one's. The interface energy is against the bulk semiconductor and the strained contact, whose strain energy is the learned potential's, at the chemical potentials given, which are in the middle of any range that is left free, and against the pure element for any added atoms. That with no reservoir has each cell at the potentials that favour it least, of those that the two crystals allow with the difference between the two mixed elements held as given. A relaxation has settled once its forces are under 0.12 eV/Å and the next step promises under 0.03 eV, or once they are under 0.35 eV/Å and two steps have gained under 0.03 eV.", "check_against_measurements": {"summary": "This method failed its comparison with measurements on such contacts. Against published electron barriers of 13 contacts on GaN and AlN, it was 1.16 eV off (root mean square), though studies of n-type and p-type layers differ by more than that among themselves. Within one study, the difference between two contacts was 1.00 eV off, which is worse than the 0.42 eV of predicting none. AlGaN₂, BN, most compounds and interface energies are unchecked. That comparison came before the search was made to favour stoichiometric faces, and a rerun of most of its cases was still worse than predicting none. The calculated gaps of GaN and AlN are 3.15 and 5.61 eV, against a measured 3.43 (Liu et al., MRS Proceedings) and 6.02 (Physical Review B 82, 075208, 2010). So these values are this method's, and aren't known to be a real contact's.", "properties": {}}, "notes": ["across this face the ordered alloy is a stack of pure planes, and each face is tried with only three of its four endings, so which parent compound's layer the contact meets, and a surplus of up to a plane, needn't be a preference", "on this polar face the barrier is rough, as the potential's slope in the semiconductor's middle is followed in a straight line to the face", "every interface is clean and at 0 K; the search lets the outer 3 to 4 Å of each crystal mix, which for a reactive metal can take up most or all of the contact, as that may be only 11 Å thick", "the search is short and can miss the lowest arrangement, and the barriers have no image lowering or band bending", "the k-mesh is shifted to leave out the zone's centre, so states at a band's very edge aren't sampled; a negative barrier means that the Fermi level lies in the band, and its size is rough", "VASP supplied the band edges' small steps from the k-mesh to the true extrema, and the spin–orbit shift", "the two mixed elements' chemical potentials differ as the energies of formation of AlN and GaN do, or as nearly as the contact allows", "in choosing the cells, any more or less N than a stoichiometric face has was priced at whichever end of the semiconductor's range of chemical potentials favours it least", "AlGaN₂ is an ordered crystal, which stands for the alloy with equal parts", "the search could add or remove outer atoms, so the element that meets the contact needn't be the one that usually ends this face"], "electron_barrier_eV": 2.24, "hole_barrier_eV": 1.95, "hse06_band_gap_eV": 4.18, "interface_energy_J_per_m2": 1.41, "interface_energy_with_no_reservoir_J_per_m2": 1.47, "values_are": "means over the cells", "cells_without_a_result": 0, "barrier_standard_error_eV": 0.19, "barrier_standard_error_is": "from the 0.27 eV by which such a contact's cells usually scatter", "chemical_potentials_against_the_elements_eV": {"Al": -2.15, "Ga": -0.19, "N": -1.1, "V": -0.47}, "cells": [{"contact_face": "(110)", "contact_strains_percent": [2.6, -0.1], "area_angstrom2": 68.5, "formula": "Al32Ga100N73V24", "electron_barrier_eV": 2.24, "hole_barrier_eV": 1.95, "interface_energy_J_per_m2": 1.42, "rough_electron_barrier_at_the_opposite_face_eV": 0.78, "k_mesh": [6, 2, 1], "largest_force_eV_per_angstrom": 0.029, "relaxation_settled": true, "thickest_mixed_layer_angstrom": 0.0, "contact_atoms": 84, "contact_atoms_over_3.6_angstrom_from_the_semiconductors": 63, "structure_from_the_learned_potential": {"lattice_angstrom": [[0.0, 5.448, 0.0], [-12.582, 0.0, 0.0], [-4.302, 1.709, 42.263]], "species": ["Ga", "Ga", "Ga", "Ga", "V", "V", "V", "V", "Ga", "Ga", "Ga", "Ga", "Ga", "Ga", "Ga", "Ga", "V", "V", "N", "N", "N", "N", "N", "N", "N", "N", "Ga", "Ga", "Ga", "Ga", "Ga", "Ga", "Ga", "Ga", "N", "N", "N", "N", "N", "N", "N", "N", "Al", "Al", "Al", "Al", "Al", "Al", "Al", "Al", "N", "N", "N", "N", "N", "N", "N", "N", "Ga", "Ga", "Ga", "Ga", "Ga", "Ga", "Ga", "Ga", "N", "N", "N", "N", "N", "N", "N", "N", "Al", "Al", "Al", "Al", "Al", "Al", "Al", "Al", "N", "N", "N", "N", "N", "N", "N", "N", "Ga", "Ga", "Ga", "Ga", "Ga", "Ga", "Ga", "Ga", "N", "N", "N", "N", "N", "N", "N", "N", "Al", "Al", "Al", "Al", "Al", "Al", "Al", "Al", "N", "N", "N", "N", "N", "N", "N", "N", "Ga", "Ga", "Ga", "Ga", "Ga", "Ga", "Ga", "Ga", "N", "N", "N", "N", "N", "N", "N", "N", "Al", "Al", "Al", "Al", "Al", "Al", "Al", "Al", "N", "N", "N", "N", "N", "N", "N", "N", "Ga", "Ga", "Ga", "Ga", "Ga", "Ga", "Ga", "Ga", "N", "Ga", "Ga", "Ga", "Ga", "V", "V", "Ga", "Ga", "Ga", "Ga", "V", "V", "Ga", "V", "V", "Ga", "Ga", "Ga", "Ga", "Ga", "Ga", "Ga", "Ga", "Ga", "Ga", "Ga", "V", "V", "V", "V", "Ga", "Ga", "Ga", "Ga", "Ga", "Ga", "Ga", "Ga", "Ga", "Ga", "V", "V", "Ga", "Ga", "V", "V", "Ga", "Ga", "Ga", "Ga", "Ga", "Ga", "Ga", "Ga", "V", "V", "V", "V", "Ga", "Ga", "Ga", "Ga", "Ga", "Ga", "Ga", "Ga"], "cartesian_positions_angstrom": [[-2.291, 5.456, -14.501], [-2.426, 2.731, -14.5], [-8.78, 2.704, -14.522], [-8.524, 5.427, -14.521], [-4.611, 4.183, -14.421], [-0.108, 1.462, -14.421], [-4.613, 1.283, -14.412], [-0.106, 4.007, -14.411], [-6.583, 2.719, -13.313], [-10.72, 5.446, -13.308], [-10.908, 2.686, -12.703], [-6.391, 5.411, -12.704], [-3.687, 0.05, -12.37], [-1.029, 2.778, -12.369], [-4.248, 2.773, -12.365], [-0.475, 0.052, -12.365], [-8.676, 4.05, -12.309], [-8.625, 1.327, -12.309], [-7.982, 2.729, -10.661], [-9.317, 0.005, -10.661], [-6.251, 5.443, -10.576], [-11.049, 2.722, -10.576], [-3.165, 5.451, -10.51], [-1.554, 2.727, -10.511], [-4.676, 2.737, -10.485], [-0.043, 0.015, -10.486], [-6.322, 1.831, -9.96], [-10.978, 4.557, -9.96], [-3.12, 1.806, -9.814], [-1.598, 4.53, -9.814], [-7.8, 4.56, -9.82], [-9.5, 1.836, -9.82], [-4.735, 4.546, -9.803], [-12.565, 1.823, -9.803], [-10.996, 4.546, -7.971], [-6.303, 1.822, -7.971], [-7.856, 4.53, -7.906], [-9.444, 1.807, -7.907], [-3.137, 1.812, -7.885], [-1.58, 4.536, -7.886], [-4.719, 4.543, -7.879], [0.002, 1.82, -7.879], [-4.73, 2.718, -7.32], [-12.57, 5.442, -7.32], [-7.857, 2.713, -7.321], [-9.442, 5.438, -7.321], [-6.29, 0.016, -7.313], [-11.01, 2.741, -7.313], [-1.572, 2.723, -7.282], [-3.146, 5.447, -7.282], [-9.438, -0.001, -5.444], [-11.006, 2.731, -5.438], [-6.296, 5.455, -5.438], [-7.864, 2.723, -5.444], [-3.146, 5.448, -5.415], [-4.726, 2.721, -5.441], [0.006, -0.003, -5.441], [-1.574, 2.724, -5.415], [-11.007, 4.542, -4.748], [-12.577, 1.815, -4.752], [-7.865, 4.54, -4.755], [-9.436, 1.816, -4.755], [-4.724, 4.538, -4.752], [-6.294, 1.818, -4.748], [-1.568, 4.543, -4.746], [-3.151, 1.819, -4.746], [-11.009, 4.54, -2.798], [-12.582, 1.816, -2.798], [-7.864, 4.54, -2.798], [-9.436, 1.816, -2.798], [-4.718, 4.54, -2.798], [-6.291, 1.816, -2.798], [-1.573, 4.54, -2.798], [-3.145, 1.816, -2.798], [-9.436, 0.0, -2.226], [-11.009, 2.724, -2.226], [-6.291, 5.448, -2.226], [-7.864, 2.724, -2.226], [-3.145, 5.448, -2.226], [-4.718, 2.724, -2.226], [0.0, 0.0, -2.226], [-1.573, 2.724, -2.226], [-9.436, 0.0, -0.334], [-11.009, 2.724, -0.334], [-6.291, 5.448, -0.334], [-7.864, 2.724, -0.334], [-3.145, 5.448, -0.334], [-4.718, 2.724, -0.334], [0.0, 0.0, -0.334], [-1.573, 2.724, -0.334], [-11.009, 4.54, 0.334], [-12.582, 1.816, 0.334], [-7.864, 4.54, 0.334], [-9.436, 1.816, 0.334], [-4.718, 4.54, 0.334], [-6.291, 1.816, 0.334], [-1.573, 4.54, 0.334], [-3.145, 1.816, 0.334], [-11.009, 4.54, 2.3], [-12.582, 1.816, 2.3], [-7.864, 4.54, 2.3], [-9.436, 1.816, 2.3], [-4.718, 4.54, 2.3], [-6.291, 1.816, 2.3], [-1.573, 4.54, 2.3], [-3.145, 1.816, 2.3], [-9.436, 0.0, 2.872], [-11.009, 2.724, 2.872], [-6.291, 5.448, 2.872], [-7.864, 2.724, 2.872], [-3.145, 5.448, 2.872], [-4.718, 2.724, 2.872], [0.0, 0.0, 2.872], [-1.573, 2.724, 2.872], [-9.445, 0.002, 4.772], [-11.01, 2.726, 4.771], [-6.296, 5.447, 4.765], [-7.871, 2.724, 4.769], [-3.143, 5.446, 4.769], [-4.718, 2.725, 4.764], [-0.0, 0.0, 4.779], [-1.568, 2.726, 4.774], [-11.011, 4.536, 5.439], [-12.576, 1.818, 5.435], [-7.872, 4.543, 5.42], [-9.443, 1.816, 5.434], [-4.72, 4.543, 5.415], [-6.293, 1.818, 5.411], [-1.573, 4.541, 5.438], [-3.143, 1.816, 5.416], [-12.572, 1.817, 7.41], [-4.725, 4.547, 7.381], [-6.288, 1.82, 7.372], [-7.874, 4.546, 7.387], [-1.576, 4.54, 7.424], [-9.44, 1.816, 7.411], [-3.144, 1.813, 7.38], [-11.011, 4.528, 7.421], [-1.574, 2.705, 7.959], [-4.715, 2.729, 7.927], [-3.163, 5.456, 7.954], [0.008, 0.007, 7.968], [-9.443, 0.001, 7.971], [-6.301, 0.008, 7.936], [-7.856, 2.728, 7.938], [-11.005, 2.716, 8.006], [-1.59, 2.683, 9.859], [-4.706, 2.736, 9.818], [-6.32, 0.016, 9.835], [-7.826, 2.731, 9.828], [-3.181, 5.459, 9.875], [0.004, -0.001, 9.876], [-9.46, -0.003, 9.884], [-10.987, 2.702, 9.943], [-3.175, 1.815, 10.561], [-11.02, 4.53, 10.549], [-1.604, 4.517, 10.4], [-6.268, 1.819, 10.516], [-7.867, 4.535, 10.52], [-4.766, 4.539, 10.519], [-9.367, 1.812, 10.58], [-0.011, 1.807, 10.668], [-1.398, 4.457, 12.296], [-8.378, 1.669, 12.955], [-5.061, 4.395, 13.002], [-5.179, 1.669, 12.905], [-8.204, 4.405, 13.016], [-0.377, 0.394, 13.108], [-0.4, 3.08, 13.13], [-10.749, 4.464, 13.605], [-2.707, 1.729, 13.598], [-10.8, 1.737, 13.88], [-2.592, 4.463, 13.918], [-4.404, 3.078, 15.27], [-4.405, 0.37, 15.271], [-6.657, 4.453, 15.11], [-8.929, 3.085, 15.277], [-8.931, 0.36, 15.283], [-6.68, 1.725, 15.091], [-0.329, 4.458, 15.3], [-0.441, 1.721, 15.315], [-10.729, 1.722, 16.711], [-10.72, 4.446, 16.696], [-2.628, 1.722, 16.709], [-2.608, 4.446, 16.738], [-8.085, 1.716, 17.441], [-8.073, 4.439, 17.434], [-5.26, 1.718, 17.437], [-5.256, 4.443, 17.435], [-0.378, 0.355, 17.535], [-0.377, 3.086, 17.532], [-6.666, 0.355, 19.262], [-6.666, 3.079, 19.261], [-11.505, 1.716, 19.31], [-11.499, 4.439, 19.308], [-1.832, 1.721, 19.306], [-1.819, 4.444, 19.322], [-4.436, 1.716, 20.061], [-4.436, 4.44, 20.068], [-8.894, 1.717, 20.069], [-8.892, 4.441, 20.066], [-0.372, 1.716, 21.519], [-0.375, 4.44, 21.523], [-2.626, 0.358, 21.525], [-2.626, 3.075, 21.525], [-6.666, 1.718, 21.514], [-6.662, 4.441, 21.515], [-10.702, 0.352, 21.524], [-10.703, 3.08, 21.524], [-4.438, 1.718, 22.951], [-4.436, 4.442, 22.963], [-8.892, 1.715, 22.965], [-8.891, 4.439, 22.954], [-1.819, 1.707, 23.739], [-1.837, 4.431, 23.742], [-11.491, 1.71, 23.742], [-11.508, 4.434, 23.739], [-6.662, 0.354, 23.77], [-6.664, 3.077, 23.77], [-0.374, 0.34, 25.515], [-0.371, 3.065, 25.515], [-5.169, 1.714, 25.568], [-5.235, 4.439, 25.58], [-8.086, 1.72, 25.581], [-8.151, 4.444, 25.569], [-10.684, 1.711, 26.306], [-10.695, 4.434, 26.319], [-2.627, 1.716, 26.322], [-2.638, 4.44, 26.307]]}, "structure_relaxed_in_r2scan": {"lattice_angstrom": [[0.0, 5.448, 0.0], [-12.582, 0.0, 0.0], [-4.259, 1.701, 42.252]], "species": ["Ga", "Ga", "Ga", "Ga", "V", "V", "V", "V", "Ga", "Ga", "Ga", "Ga", "Ga", "Ga", "Ga", "Ga", "V", "V", "N", "N", "N", "N", "N", "N", "N", "N", "Ga", "Ga", "Ga", "Ga", "Ga", "Ga", "Ga", "Ga", "N", "N", "N", "N", "N", "N", "N", "N", "Al", "Al", "Al", "Al", "Al", "Al", "Al", "Al", "N", "N", "N", "N", "N", "N", "N", "N", "Ga", "Ga", "Ga", "Ga", "Ga", "Ga", "Ga", "Ga", "N", "N", "N", "N", "N", "N", "N", "N", "Al", "Al", "Al", "Al", "Al", "Al", "Al", "Al", "N", "N", "N", "N", "N", "N", "N", "N", "Ga", "Ga", "Ga", "Ga", "Ga", "Ga", "Ga", "Ga", "N", "N", "N", "N", "N", "N", "N", "N", "Al", "Al", "Al", "Al", "Al", "Al", "Al", "Al", "N", "N", "N", "N", "N", "N", "N", "N", "Ga", "Ga", "Ga", "Ga", "Ga", "Ga", "Ga", "Ga", "N", "N", "N", "N", "N", "N", "N", "N", "Al", "Al", "Al", "Al", "Al", "Al", "Al", "Al", "N", "N", "N", "N", "N", "N", "N", "N", "Ga", "Ga", "Ga", "Ga", "Ga", "Ga", "Ga", "Ga", "N", "Ga", "Ga", "Ga", "Ga", "V", "V", "Ga", "Ga", "Ga", "Ga", "V", "V", "Ga", "V", "V", "Ga", "Ga", "Ga", "Ga", "Ga", "Ga", "Ga", "Ga", "Ga", "Ga", "Ga", "V", "V", "V", "V", "Ga", "Ga", "Ga", "Ga", "Ga", "Ga", "Ga", "Ga", "Ga", "Ga", "V", "V", "Ga", "Ga", "V", "V", "Ga", "Ga", "Ga", "Ga", "Ga", "Ga", "Ga", "Ga", "V", "V", "V", "V", "Ga", "Ga", "Ga", "Ga", "Ga", "Ga", "Ga", "Ga"], "cartesian_positions_angstrom": [[-2.29, 5.475, -14.53], [-2.427, 2.751, -14.53], [-8.796, 2.735, -14.554], [-8.503, 5.459, -14.554], [-4.61, 4.194, -14.413], [-0.107, 1.47, -14.414], [-4.608, 1.306, -14.414], [-0.109, 4.03, -14.415], [-6.604, 2.744, -13.354], [-10.694, 5.468, -13.355], [-10.909, 2.705, -12.731], [-6.39, 5.429, -12.731], [-3.674, 0.042, -12.39], [-1.044, 2.766, -12.39], [-4.281, 2.767, -12.363], [-0.434, 0.043, -12.364], [-8.68, 4.1, -12.3], [-8.619, 1.377, -12.301], [-7.981, 2.721, -10.63], [-9.318, -0.003, -10.63], [-6.26, 5.444, -10.542], [-11.039, 2.72, -10.542], [-3.161, 5.453, -10.504], [-1.556, 2.729, -10.504], [-4.688, 2.74, -10.461], [-0.029, 0.016, -10.461], [-6.325, 1.828, -9.962], [-10.974, 4.552, -9.962], [-3.125, 1.809, -9.826], [-1.592, 4.533, -9.826], [-7.798, 4.546, -9.819], [-9.501, 1.822, -9.819], [-4.733, 4.553, -9.813], [-12.566, 1.829, -9.813], [-10.996, 4.546, -7.948], [-6.304, 1.822, -7.948], [-7.856, 4.529, -7.887], [-9.444, 1.805, -7.887], [-3.137, 1.814, -7.878], [-1.58, 4.537, -7.878], [-4.716, 4.546, -7.867], [-0.002, 1.822, -7.867], [-4.729, 2.72, -7.327], [-12.57, 5.444, -7.327], [-7.858, 2.712, -7.318], [-9.442, 5.436, -7.318], [-6.288, 0.015, -7.318], [-11.011, 2.739, -7.318], [-1.574, 2.724, -7.29], [-3.144, 5.448, -7.29], [-9.436, -0.002, -5.431], [-11.006, 2.729, -5.429], [-6.293, 5.453, -5.429], [-7.864, 2.721, -5.431], [-3.145, 5.448, -5.411], [-4.724, 2.72, -5.433], [0.006, -0.004, -5.433], [-1.573, 2.724, -5.41], [-11.007, 4.541, -4.752], [-12.578, 1.814, -4.757], [-7.863, 4.539, -4.757], [-9.437, 1.815, -4.757], [-4.722, 4.538, -4.757], [-6.292, 1.817, -4.752], [-1.568, 4.542, -4.75], [-3.15, 1.818, -4.75], [-11.009, 4.54, -2.798], [-12.582, 1.816, -2.798], [-7.864, 4.54, -2.798], [-9.436, 1.816, -2.798], [-4.718, 4.54, -2.798], [-6.291, 1.816, -2.798], [-1.573, 4.54, -2.798], [-3.145, 1.816, -2.798], [-9.436, 0.0, -2.226], [-11.009, 2.724, -2.226], [-6.291, 5.448, -2.226], [-7.864, 2.724, -2.226], [-3.145, 5.448, -2.226], [-4.718, 2.724, -2.226], [0.0, 0.0, -2.226], [-1.573, 2.724, -2.226], [-9.436, 0.0, -0.334], [-11.009, 2.724, -0.334], [-6.291, 5.448, -0.334], [-7.864, 2.724, -0.334], [-3.145, 5.448, -0.334], [-4.718, 2.724, -0.334], [0.0, 0.0, -0.334], [-1.573, 2.724, -0.334], [-11.009, 4.54, 0.334], [-12.582, 1.816, 0.334], [-7.864, 4.54, 0.334], [-9.436, 1.816, 0.334], [-4.718, 4.54, 0.334], [-6.291, 1.816, 0.334], [-1.573, 4.54, 0.334], [-3.145, 1.816, 0.334], [-11.009, 4.54, 2.3], [-12.582, 1.816, 2.3], [-7.864, 4.54, 2.3], [-9.436, 1.816, 2.3], [-4.718, 4.54, 2.3], [-6.291, 1.816, 2.3], [-1.573, 4.54, 2.3], [-3.145, 1.816, 2.3], [-9.436, 0.0, 2.872], [-11.009, 2.724, 2.872], [-6.291, 5.448, 2.872], [-7.864, 2.724, 2.872], [-3.145, 5.448, 2.872], [-4.718, 2.724, 2.872], [0.0, 0.0, 2.872], [-1.573, 2.724, 2.872], [-9.447, 0.001, 4.762], [-11.012, 2.724, 4.76], [-6.302, 5.446, 4.755], [-7.875, 2.724, 4.761], [-3.149, 5.444, 4.756], [-4.725, 2.724, 4.754], [-0.004, -0.001, 4.766], [-1.574, 2.725, 4.761], [-11.013, 4.534, 5.442], [-12.581, 1.818, 5.435], [-7.876, 4.541, 5.432], [-9.446, 1.814, 5.443], [-4.728, 4.542, 5.421], [-6.3, 1.815, 5.422], [-1.579, 4.54, 5.437], [-3.152, 1.814, 5.416], [-12.582, 1.819, 7.391], [-4.739, 4.544, 7.37], [-6.302, 1.814, 7.37], [-7.887, 4.543, 7.386], [-1.589, 4.539, 7.402], [-9.45, 1.813, 7.404], [-3.161, 1.812, 7.36], [-11.019, 4.528, 7.403], [-1.592, 2.7, 7.958], [-4.729, 2.726, 7.942], [-3.179, 5.457, 7.958], [-0.002, 0.007, 7.965], [-9.455, -0.002, 7.992], [-6.314, 0.001, 7.961], [-7.868, 2.724, 7.964], [-11.016, 2.716, 8.016], [-1.614, 2.676, 9.834], [-4.722, 2.732, 9.814], [-6.331, 0.003, 9.844], [-7.843, 2.724, 9.84], [-3.201, 5.456, 9.854], [-0.012, 0.004, 9.852], [-9.478, -0.008, 9.892], [-11.002, 2.702, 9.936], [-3.191, 1.807, 10.599], [-11.048, 4.531, 10.562], [-1.626, 4.515, 10.378], [-6.276, 1.81, 10.536], [-7.883, 4.529, 10.558], [-4.768, 4.529, 10.545], [-9.39, 1.805, 10.618], [-0.038, 1.809, 10.657], [-1.352, 4.442, 12.253], [-8.334, 1.715, 12.942], [-5.051, 4.439, 13.003], [-5.102, 1.714, 12.883], [-8.087, 4.445, 13.032], [-0.282, 0.358, 13.059], [-0.296, 3.084, 13.082], [-10.667, 4.452, 13.638], [-2.614, 1.726, 13.495], [-10.727, 1.727, 13.774], [-2.574, 4.454, 13.831], [-4.32, 3.04, 15.254], [-4.319, 0.408, 15.258], [-6.578, 4.451, 15.08], [-8.873, 3.078, 15.251], [-8.88, 0.374, 15.251], [-6.618, 1.725, 15.064], [-0.29, 4.456, 15.264], [-0.342, 1.716, 15.254], [-10.667, 1.725, 16.677], [-10.668, 4.447, 16.664], [-2.541, 1.723, 16.664], [-2.526, 4.447, 16.682], [-8.027, 1.726, 17.419], [-7.994, 4.448, 17.388], [-5.203, 1.724, 17.419], [-5.187, 4.447, 17.397], [-0.308, 0.376, 17.501], [-0.313, 3.074, 17.496], [-6.608, 0.354, 19.225], [-6.608, 3.094, 19.226], [-11.44, 1.724, 19.266], [-11.463, 4.446, 19.27], [-1.77, 1.724, 19.265], [-1.761, 4.446, 19.268], [-4.398, 1.724, 20.035], [-4.388, 4.448, 20.037], [-8.832, 1.723, 20.027], [-8.821, 4.447, 20.034], [-0.31, 1.723, 21.49], [-0.329, 4.447, 21.496], [-2.587, 0.372, 21.44], [-2.588, 3.074, 21.44], [-6.625, 1.723, 21.494], [-6.6, 4.448, 21.498], [-10.634, 0.346, 21.44], [-10.636, 3.099, 21.44], [-4.374, 1.723, 22.943], [-4.362, 4.447, 22.964], [-8.863, 1.723, 22.959], [-8.853, 4.447, 22.946], [-1.783, 1.721, 23.689], [-1.816, 4.445, 23.696], [-11.411, 1.721, 23.696], [-11.442, 4.445, 23.692], [-6.614, 0.362, 23.74], [-6.614, 3.085, 23.74], [-0.323, 0.356, 25.463], [-0.328, 3.08, 25.462], [-5.09, 1.724, 25.518], [-5.185, 4.449, 25.531], [-8.049, 1.724, 25.53], [-8.144, 4.448, 25.517], [-10.619, 1.723, 26.209], [-10.664, 4.446, 26.252], [-2.569, 1.722, 26.252], [-2.616, 4.447, 26.206]]}}, {"contact_face": "(100)", "contact_strains_percent": [5.9, 2.6], "area_angstrom2": 51.4, "formula": "Al24Ga64N54V12", "electron_barrier_eV": 2.23, "hole_barrier_eV": 1.95, "interface_energy_J_per_m2": 1.39, "rough_electron_barrier_at_the_opposite_face_eV": 2.61, "k_mesh": [6, 4, 1], "largest_force_eV_per_angstrom": 0.113, "relaxation_settled": true, "thickest_mixed_layer_angstrom": 0.0, "contact_atoms": 46, "contact_atoms_over_3.6_angstrom_from_the_semiconductors": 35, "structure_from_the_learned_potential": {"lattice_angstrom": [[0.0, 5.448, 0.0], [-9.436, 0.0, 0.0], [3.254, -1.063, 38.461]], "species": ["V", "V", "Ga", "Ga", "Ga", "V", "V", "Ga", "Ga", "Ga", "Ga", "Ga", "N", "N", "N", "N", "N", "N", "Ga", "Ga", "Ga", "Ga", "Ga", "Ga", "N", "N", "N", "N", "N", "N", "Al", "Al", "Al", "Al", "Al", "Al", "N", "N", "N", "N", "N", "N", "Ga", "Ga", "Ga", "Ga", "Ga", "Ga", "N", "N", "N", "N", "N", "N", "Al", "Al", "Al", "Al", "Al", "Al", "N", "N", "N", "N", "N", "N", "Ga", "Ga", "Ga", "Ga", "Ga", "Ga", "N", "N", "N", "N", "N", "N", "Al", "Al", "Al", "Al", "Al", "Al", "N", "N", "N", "N", "N", "N", "Ga", "Ga", "Ga", "Ga", "Ga", "Ga", "N", "N", "N", "N", "N", "N", "Al", "Al", "Al", "Al", "Al", "Al", "N", "N", "N", "N", "N", "N", "Ga", "Ga", "Ga", "Ga", "Ga", "Ga", "Ga", "Ga", "Ga", "Ga", "Ga", "Ga", "V", "V", "Ga", "Ga", "Ga", "Ga", "V", "V", "Ga", "Ga", "Ga", "Ga", "Ga", "Ga", "V", "V", "Ga", "Ga", "Ga", "Ga", "V", "V", "Ga", "Ga", "Ga", "Ga", "Ga", "Ga"], "cartesian_positions_angstrom": [[-8.626, 1.392, -14.705], [-8.622, 4.12, -14.705], [-1.635, 0.045, -14.536], [-1.592, 2.766, -14.316], [-6.182, 2.763, -14.117], [-3.886, 1.394, -14.218], [-3.879, 4.146, -14.218], [-6.204, 0.036, -13.834], [-9.022, 0.034, -12.51], [-8.364, 2.761, -12.49], [-3.484, 0.07, -12.194], [-4.084, 2.793, -12.169], [-7.91, 2.722, -10.621], [-9.413, -0.003, -10.626], [-6.278, 5.431, -10.55], [-1.604, 2.707, -10.511], [-4.678, 2.732, -10.389], [-3.156, 0.01, -10.36], [-6.308, 1.771, -9.955], [-7.818, 4.546, -9.906], [-1.545, 4.484, -9.904], [-0.058, 1.816, -9.894], [-4.788, 4.564, -9.771], [-3.078, 1.836, -9.721], [-6.302, 1.824, -7.944], [-7.872, 4.531, -7.935], [-9.428, 1.803, -7.926], [-1.558, 4.545, -7.913], [-4.723, 4.541, -7.839], [-3.144, 1.814, -7.807], [-6.307, 0.012, -7.33], [-1.554, 2.731, -7.312], [-7.863, 2.72, -7.346], [0.004, 5.444, -7.333], [-4.738, 2.718, -7.304], [-3.133, 5.435, -7.296], [-6.301, 5.453, -5.433], [-7.865, 2.726, -5.445], [-3.141, 5.44, -5.409], [-4.728, 2.72, -5.414], [0.002, 0.002, -5.437], [-1.564, 2.728, -5.42], [-7.866, 4.539, -4.765], [-9.431, 1.816, -4.762], [-4.725, 4.541, -4.763], [-6.299, 1.816, -4.758], [-1.566, 4.541, -4.755], [-3.144, 1.817, -4.764], [-7.864, 4.54, -2.798], [-9.436, 1.816, -2.798], [-4.718, 4.54, -2.798], [-6.291, 1.816, -2.798], [-1.573, 4.54, -2.798], [-3.145, 1.816, -2.798], [-6.291, 5.448, -2.226], [-7.864, 2.724, -2.226], [-3.145, 5.448, -2.226], [-4.718, 2.724, -2.226], [0.0, 0.0, -2.226], [-1.573, 2.724, -2.226], [-6.291, 5.448, -0.334], [-7.864, 2.724, -0.334], [-3.145, 5.448, -0.334], [-4.718, 2.724, -0.334], [0.0, 0.0, -0.334], [-1.573, 2.724, -0.334], [-7.864, 4.54, 0.334], [-9.436, 1.816, 0.334], [-4.718, 4.54, 0.334], [-6.291, 1.816, 0.334], [-1.573, 4.54, 0.334], [-3.145, 1.816, 0.334], [-7.864, 4.54, 2.3], [-9.436, 1.816, 2.3], [-4.718, 4.54, 2.3], [-6.291, 1.816, 2.3], [-1.573, 4.54, 2.3], [-3.145, 1.816, 2.3], [-6.291, 5.448, 2.872], [-7.864, 2.724, 2.872], [-3.145, 5.448, 2.872], [-4.718, 2.724, 2.872], [0.0, 0.0, 2.872], [-1.573, 2.724, 2.872], [-6.294, 5.447, 4.77], [-7.875, 2.725, 4.77], [-3.135, 5.449, 4.77], [-4.716, 2.722, 4.768], [-0.003, 0.003, 4.77], [-1.572, 2.727, 4.772], [-7.872, 4.541, 5.427], [-9.444, 1.812, 5.44], [-4.71, 4.544, 5.411], [-6.298, 1.823, 5.413], [-1.565, 4.538, 5.442], [-3.139, 1.817, 5.428], [-4.699, 4.546, 7.374], [-6.306, 1.828, 7.378], [-7.874, 4.541, 7.399], [-3.136, 1.818, 7.401], [-0.017, 1.807, 7.417], [-1.555, 4.534, 7.42], [-6.284, 0.0, 7.905], [-4.72, 2.727, 7.923], [-3.126, 0.001, 7.959], [-7.888, 2.724, 7.959], [-1.574, 2.726, 8.004], [-9.432, 0.002, 8.01], [-6.262, 5.446, 9.778], [-4.736, 2.721, 9.812], [-3.096, 0.0, 9.862], [-7.925, 2.72, 9.864], [-1.596, 2.731, 9.932], [-9.411, 5.449, 9.949], [-6.321, 1.809, 10.437], [-4.7, 4.538, 10.475], [-7.803, 4.533, 10.527], [-3.184, 1.81, 10.532], [-1.558, 4.536, 10.64], [-0.031, 1.817, 10.662], [-6.654, 4.384, 12.806], [-6.461, 1.664, 12.893], [-4.104, 4.392, 12.956], [-3.884, 1.676, 13.002], [-0.61, 1.724, 13.301], [-1.166, 4.449, 13.35], [-5.401, 0.339, 14.915], [-5.411, 3.052, 14.92], [-7.951, 4.433, 14.987], [-7.895, 1.709, 14.972], [-3.119, 4.426, 15.433], [-3.118, 1.704, 15.523], [-0.752, 3.082, 15.777], [-0.743, 0.347, 15.776], [-5.94, 4.42, 17.085], [-5.927, 1.696, 17.081], [-8.592, 4.429, 17.498], [-8.589, 1.705, 17.478], [-1.822, 4.43, 17.913], [-1.827, 1.706, 17.916], [-6.999, 3.06, 19.224], [-6.998, 0.342, 19.223], [-4.556, 4.428, 19.372], [-4.564, 1.704, 19.374], [-9.249, 4.429, 20.011], [-9.244, 1.705, 20.0], [-2.322, 3.065, 20.138], [-2.322, 0.337, 20.138], [-6.547, 4.422, 21.514], [-6.566, 1.699, 21.543], [-3.869, 4.422, 21.966], [-3.88, 1.698, 21.917], [-1.236, 4.426, 22.174], [-1.186, 1.704, 22.166]]}, "structure_relaxed_in_r2scan": {"lattice_angstrom": [[0.0, 5.448, 0.0], [-9.436, 0.0, 0.0], [3.277, -1.065, 38.401]], "species": ["V", "V", "Ga", "Ga", "Ga", "V", "V", "Ga", "Ga", "Ga", "Ga", "Ga", "N", "N", "N", "N", "N", "N", "Ga", "Ga", "Ga", "Ga", "Ga", "Ga", "N", "N", "N", "N", "N", "N", "Al", "Al", "Al", "Al", "Al", "Al", "N", "N", "N", "N", "N", "N", "Ga", "Ga", "Ga", "Ga", "Ga", "Ga", "N", "N", "N", "N", "N", "N", "Al", "Al", "Al", "Al", "Al", "Al", "N", "N", "N", "N", "N", "N", "Ga", "Ga", "Ga", "Ga", "Ga", "Ga", "N", "N", "N", "N", "N", "N", "Al", "Al", "Al", "Al", "Al", "Al", "N", "N", "N", "N", "N", "N", "Ga", "Ga", "Ga", "Ga", "Ga", "Ga", "N", "N", "N", "N", "N", "N", "Al", "Al", "Al", "Al", "Al", "Al", "N", "N", "N", "N", "N", "N", "Ga", "Ga", "Ga", "Ga", "Ga", "Ga", "Ga", "Ga", "Ga", "Ga", "Ga", "Ga", "V", "V", "Ga", "Ga", "Ga", "Ga", "V", "V", "Ga", "Ga", "Ga", "Ga", "Ga", "Ga", "V", "V", "Ga", "Ga", "Ga", "Ga", "V", "V", "Ga", "Ga", "Ga", "Ga", "Ga", "Ga"], "cartesian_positions_angstrom": [[-8.631, 1.396, -14.67], [-8.626, 4.129, -14.671], [-1.604, 0.048, -14.476], [-1.562, 2.773, -14.316], [-6.176, 2.77, -14.095], [-3.859, 1.406, -14.23], [-3.858, 4.152, -14.228], [-6.214, 0.041, -13.85], [-9.01, 0.039, -12.493], [-8.369, 2.763, -12.477], [-3.525, 0.076, -12.197], [-4.049, 2.797, -12.172], [-7.908, 2.72, -10.611], [-9.416, -0.004, -10.613], [-6.278, 5.427, -10.551], [-1.609, 2.703, -10.51], [-4.678, 2.726, -10.401], [-3.163, 0.005, -10.368], [-6.307, 1.766, -9.96], [-7.818, 4.546, -9.905], [-1.551, 4.482, -9.911], [-0.06, 1.816, -9.892], [-4.788, 4.554, -9.774], [-3.086, 1.827, -9.723], [-6.302, 1.825, -7.938], [-7.872, 4.531, -7.925], [-9.432, 1.804, -7.916], [-1.562, 4.547, -7.909], [-4.725, 4.54, -7.833], [-3.145, 1.813, -7.801], [-6.308, 0.013, -7.334], [-1.557, 2.732, -7.315], [-7.864, 2.72, -7.344], [0.002, 5.444, -7.332], [-4.739, 2.717, -7.302], [-3.136, 5.434, -7.295], [-6.3, 5.453, -5.43], [-7.865, 2.726, -5.438], [-3.141, 5.44, -5.404], [-4.728, 2.719, -5.409], [0.002, 0.001, -5.431], [-1.564, 2.727, -5.418], [-7.865, 4.539, -4.767], [-9.432, 1.815, -4.765], [-4.726, 4.541, -4.766], [-6.3, 1.815, -4.76], [-1.566, 4.54, -4.757], [-3.144, 1.816, -4.767], [-7.864, 4.54, -2.798], [-9.436, 1.816, -2.798], [-4.718, 4.54, -2.798], [-6.291, 1.816, -2.798], [-1.573, 4.54, -2.798], [-3.145, 1.816, -2.798], [-6.291, 5.448, -2.226], [-7.864, 2.724, -2.226], [-3.145, 5.448, -2.226], [-4.718, 2.724, -2.226], [0.0, 0.0, -2.226], [-1.573, 2.724, -2.226], [-6.291, 5.448, -0.334], [-7.864, 2.724, -0.334], [-3.145, 5.448, -0.334], [-4.718, 2.724, -0.334], [0.0, 0.0, -0.334], [-1.573, 2.724, -0.334], [-7.864, 4.54, 0.334], [-9.436, 1.816, 0.334], [-4.718, 4.54, 0.334], [-6.291, 1.816, 0.334], [-1.573, 4.54, 0.334], [-3.145, 1.816, 0.334], [-7.864, 4.54, 2.3], [-9.436, 1.816, 2.3], [-4.718, 4.54, 2.3], [-6.291, 1.816, 2.3], [-1.573, 4.54, 2.3], [-3.145, 1.816, 2.3], [-6.291, 5.448, 2.872], [-7.864, 2.724, 2.872], [-3.145, 5.448, 2.872], [-4.718, 2.724, 2.872], [0.0, 0.0, 2.872], [-1.573, 2.724, 2.872], [-6.294, 5.445, 4.767], [-7.876, 2.723, 4.767], [-3.134, 5.447, 4.768], [-4.716, 2.72, 4.765], [-0.004, 0.0, 4.769], [-1.571, 2.725, 4.77], [-7.874, 4.538, 5.432], [-9.446, 1.809, 5.448], [-4.709, 4.542, 5.416], [-6.3, 1.821, 5.417], [-1.565, 4.534, 5.45], [-3.139, 1.814, 5.435], [-4.701, 4.543, 7.369], [-6.308, 1.825, 7.371], [-7.876, 4.537, 7.395], [-3.139, 1.811, 7.399], [-0.02, 1.801, 7.418], [-1.557, 4.528, 7.424], [-6.286, -0.003, 7.913], [-4.723, 2.722, 7.931], [-3.128, -0.005, 7.977], [-7.89, 2.719, 7.973], [-1.579, 2.718, 8.025], [-9.433, -0.004, 8.029], [-6.266, 5.442, 9.775], [-4.743, 2.717, 9.806], [-3.102, -0.008, 9.874], [-7.927, 2.712, 9.866], [-1.601, 2.715, 9.948], [-9.412, 5.437, 9.963], [-6.321, 1.799, 10.457], [-4.713, 4.526, 10.494], [-7.8, 4.522, 10.55], [-3.2, 1.805, 10.564], [-1.563, 4.528, 10.654], [-0.024, 1.809, 10.691], [-6.65, 4.393, 12.804], [-6.549, 1.674, 12.886], [-4.109, 4.414, 12.946], [-3.949, 1.692, 12.998], [-0.508, 1.754, 13.307], [-1.201, 4.47, 13.386], [-5.357, 0.349, 14.909], [-5.358, 3.063, 14.905], [-7.917, 4.427, 14.999], [-7.883, 1.701, 14.96], [-3.121, 4.432, 15.44], [-3.096, 1.707, 15.492], [-0.759, 3.088, 15.745], [-0.753, 0.345, 15.744], [-5.93, 4.428, 17.072], [-5.928, 1.706, 17.061], [-8.572, 4.434, 17.478], [-8.566, 1.71, 17.438], [-1.805, 4.434, 17.875], [-1.802, 1.709, 17.889], [-7.016, 3.057, 19.229], [-7.02, 0.356, 19.234], [-4.566, 4.429, 19.332], [-4.568, 1.706, 19.352], [-9.265, 4.424, 19.957], [-9.262, 1.7, 19.957], [-2.334, 3.08, 20.096], [-2.337, 0.338, 20.096], [-6.535, 4.43, 21.486], [-6.503, 1.705, 21.49], [-3.864, 4.427, 21.903], [-3.85, 1.703, 21.886], [-1.224, 4.435, 22.108], [-1.219, 1.712, 22.108]]}}], "notes_on_the_results": {"notes": ["the search could add or remove atoms at the chemical potentials given, as if from a reservoir, and the interface energy includes what that gained; had the two crystals been their only source, with pure elements left over or the alloy's proportions shifted, the same cells would give 1.47 J/m², or less if those elements reacted in turn"]}, "run_times": ["structure search with the learned potential PET-MAD, 2 runs (154 to 229 atoms): 855 to 876 s each on 16 vCPUs (AMD EPYC).", "r²SCAN relaxation in our DFT code, 2 runs (154 to 229 atoms): 139 to 1,219 s each on 16 vCPUs (AMD EPYC).", "r²SCAN single point in our DFT code (229 atoms): 945 s on 60 vCPUs (Intel Xeon).", "r²SCAN single point in our DFT code (154 atoms): 310 s on 16 vCPUs (AMD EPYC)."]}